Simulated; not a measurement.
{"formula": "Au2BiAs", "space_group": "R-3m", "property": "optical response and colour of a metal", "method": {"name": "r²SCAN", "program": "dft", "known_error": "In our tests on 21 metals, its reflectance near 633 nm missed the measured one by 4 percentage points in the median, but by 19 to 28 in copper, TiN and AuAl₂, and in an earlier test by 38 in VN."}, "notes": ["The spectrum is that of independent particles, without local fields or spin–orbit coupling. The free electrons' damping isn't calculated, but taken as 0.1 eV. The transitions between bands are smeared by 0.1 eV, and their lifetimes, which would smooth peaks and dips, are left out.", "A reflectance is a flat surface's at normal incidence, and the colour is that of its mirror reflection in daylight. They and ε are means over polarisations. The film is free-standing and has that mean ε, and the sunlight is AM1.5G. The sphere is far smaller than the wavelength, and a value for a range is a mean over photon energy.", "r²SCAN puts the filled d bands of Au too high, so any transitions from them begin too low, in a true metal by some tenths of an eV.", "The lowest plasmon is taken as the first energy at which ε₁ rises through zero with an ε₂ under 2, or under 5 if that zero is sharp. The strongest peak of energy loss can lie far higher. Over 8 eV ε₁ often grazes zero, so the plasmon can be many eV wide, and another zero could have counted. Its energy hasn't been tested against measurement."], "structure": {"cell": {"a": 4.049, "c": 18.809}, "sites": [["Au", "6c", 0, 0, 0.2373], ["Bi", "3a", 0, 0, 0], ["As", "3b", 0, 0, 0.5]], "relaxed_in": "r²SCAN", "starting_structure": "a calculated one from the Alexandria database"}, "values": {"unscreened_plasma_energy_of_free_electrons_eV": 7.45, "least_unscreened_plasma_energy_over_polarisations_eV": 6.42, "polarisation_of_plasmon_and_onset": "across c", "lowest_plasmon_eV": 9.91, "interband_onset_eV": null, "reflectance_percent": {"450 nm": 77, "550 nm": 75, "633 nm": 77, "650 nm": 77}, "permittivity_at_633_nm": {"ε1": -24, "ε2": 25}, "interband_ε2": {"0.5 eV": 61, "0.75 eV": 79, "1 eV": 88, "1.25 eV": 50, "1.5 eV": 37, "2 eV": 24, "3 eV": 9.7, "5 eV": 4.2}, "plasmonic_quality_−ε1/ε2_at_633_nm": 0.94, "colour_CIELAB": {"L*": 90, "a*": 1, "b*": -1, "C*": 2}, "sunlight_absorbed_by_an_opaque_piece_percent": 20, "daylight_through_a_10_nm_film_percent": 15, "width_of_hyperbolic_range_eV": 0.0, "absorption_of_a_small_sphere_in_water_um2_per_um3": {"400 to 700 nm": 8.4, "700 to 1350 nm": 1.9}, "mean_interband_ε2_from_800_to_2500_nm": 65}, "ground_state": {"method": "r²SCAN", "program": "dft", "energy_above_hull_meV_per_atom": 105, "magnetic_order": "none"}, "notes_on_the_results": {"notes": ["The free electrons' plasma energy is 7.45 eV (7.9 across c and 6.4 along c). The plasmon is given for light polarised across c, where the crystal conducts best. With the transitions between bands, the lowest plasmon lies at 9.91 eV, where that polarisation's ε₁ rises through zero and ε₂, with the free electrons' part, is 1.7.", "Up to 8 eV, the mean ε₂ of the transitions between bands has a local peak of 93 at 0.9 eV. For light polarised across c, the ε₂ of the transitions between bands is already over 1 at 0.3 eV, the lowest energy that is looked at, so no onset is given. A clear window, in which it stays under 1 just above the plasmon, is looked for only where the plasmon lies under 5 eV.", "At 633 nm, depending on the polarisation, it reflects 75% across c and 79% along c, a contrast of 4 points.", "The absorption of a small sphere of it in water has no strong, clear peak between 0.5 and 5 eV, but rises to 125 μm² per μm³ by 5 eV. The sphere's plasmon needs ε₁ near −3.5 and a small ε₂.", "From 0.67 eV to 0.88 eV, ε₁ is negative for one polarisation and positive for another, and that is the widest of several such stretches. But to count as hyperbolic it has to be larger in size than ε₂ in both, and no such range is 0.05 eV wide. Within that stretch it comes nearest at 0.76 eV, where ε is −70 + 87i across c and 9.7 + 104i along c."]}, "run_times": {"this_property": ["r²SCAN single point with independent-particle optics (4 atoms, 864 k-points, 61 bands, k·p interpolation between the k-points): 56 s on 4 vCPUs (Intel Xeon)."]}}